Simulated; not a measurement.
{"material": "amorphous SiO₂/largely crystalline HfO₂ with an oxide layer of 75% Dy and 25% Ce", "family": "dipole layers between amorphous silica and largely crystalline hafnia", "design": {"dopant": "Ce", "codopant": "Dy", "share": 75}, "added_cations_1e14_per_cm2": {"Ce": 1.81, "Dy": 5.44}, "method": "Learned potentials made this structure. NEP89 quenched the two films, and PET-MAD relaxed them, and then, with every mass set to 25 u, melted the middle of the stack at 5000 K, held it at 3200 K for 4.5 ps, cooled it to 1400 K in 9 ps and then to 100 K, and relaxed it. r²SCAN in our DFT code at 500 eV (PAW, Γ point, dipole correction) then relaxed it for up to 12 steps, towards 0.12 eV/Å. Atoms tagged 0 stayed where the potentials put them, and those tagged 2 moved as one body. The undoped stacks' and crystalline oxides' values were calculated beforehand in our DFT code, with the same PAW files. A threshold shift is the vacuum step of a blank, which is the same stack with a layer of HfO₂, less this stack's. The learned potential is poor for open 4f shells, so it melted Y in place of Dy, and only the DFT relaxation tells the two apart. There Dy is trivalent, with its 4f electrons held in the core, so their levels are left out of the gap.", "check_against_measurements": "This method missed its check: for six elements, differences between mean shifts were 0.32 V off, where 0.25 was allowed and predicting no change gives 0.44. That supports a large change's direction, and not its size. The other quantities are unchecked. No measured shift was compared for Ce. Measured with Dy alone, in other stacks: about −0.25 V from a 1 nm cap, of which an unknown share reached the interface (Van Elshocht et al., Journal of Vacuum Science and Technology B 27, 209, 2009).", "limits": "There is no silicon channel, gate metal or fixed charge, and the layer was put at the interface by hand. The potentials have no explicit long-range electrostatics. PET-MAD's energies favour large dipoles more than r²SCAN's do, so it probably exaggerates differences between layers. The slab's free faces can set its gap. The melt's height is fixed by an assumed volume for each oxide, which the added thickness mostly repeats.", "note": "This is one small glass. Its step scatters from glass to glass by 0.6 to 1.2 V, depending on the layer, so only the mean of many is a prediction. A state's shares are as our DFT code divides it among the atoms, and another division would give other shares.", "caution": "Some of these results are doubtful; see the notes after them.", "zero_of_the_shifts": "The blank only adds HfO₂ to HfO₂, which should shift nothing, yet its vacuum step lies 0.26 ± 0.05 V from that of the stack with no layer, for an unknown cause. So the zero of these shifts is unsure by about that much, and those from the blank were mostly more negative than the measured ones.", "threshold_shift_of_all_cells_V": {"mean": -0.515, "standard_error": 0.065, "cells": 123, "mean_from_the_stack_with_no_layer": -0.246}, "r2SCAN": {"vacuum_step_hafnia_less_silica_eV": -2.46, "slab_gap_eV": 1.1, "highest_filled_state_shares": {"O": 0.96, "Si": 0.03, "Hf": 0.0, "Dy": 0.01, "Ce": 0.0}, "lowest_empty_state_shares": {"O": 0.04, "Si": 0.0, "Hf": 0.0, "Dy": 0.0, "Ce": 0.96}, "threshold_shift_V": 1.712, "largest_force_left_eV_per_angstrom": 0.091, "dopants": {"Ce": {"effective_coordination_number": 3.93, "oxygen_bond_angstrom": 2.177, "share_of_its_oxygens_on_Si": 0.22, "share_of_its_oxygens_on_Hf": 0.67}, "Dy": {"effective_coordination_number": 4.8, "oxygen_bond_angstrom": 2.233, "share_of_its_oxygens_on_Si": 0.61, "share_of_its_oxygens_on_Hf": 0.35}}, "Si_O_Si_bridges": 40, "oxygens_on_one_Si": 16, "O_O_bonds": 0}, "structure_from_the_learned_potentials": {"cell_angstrom": [10.5, 10.5, 29.0], "elements": "O Si Si O Si Si O O O O O O O O Si Si O Si O O Si O Si O O O O O O O O O Si Si Si Si O Si O O O O O O O O O Si Si Si O O Si O Si Si Si O O Si O Si O O O O O O O O Si O O O O Hf O Hf Hf O O Hf O O Hf O O O O O O O O O Hf O O O O Hf Hf O Hf Hf Hf O O Hf O Hf O O Hf Hf Hf O Hf O Hf Hf O Hf O O O O O O O O O O O O Hf O O Hf O O Hf Hf O O Dy O O Dy O Dy O O Dy Ce O Dy O O O Dy O O O Ce O", "tags": "001111010100100111101010100001111000001110011111100001000101111000001001212112212111211222221112121212211222212222211212111111122121111222211212111111111111111111111", "positions_angstrom": [[3.792, 8.636, 7.613], [7.759, 6.128, 5.88], [9.708, 1.309, 9.477], [5.056, 9.919, 12.169], [10.326, 8.844, 8.974], [10.038, 8.584, 12.133], [2.529, 9.743, 5.684], [4.413, 5.057, 9.851], [0.84, 8.974, 7.487], [9.55, 7.49, 8.665], [9.82, 1.981, 8.015], [0.315, 0.647, 5.996], [0.255, 8.698, 10.607], [5.934, 2.507, 5.59], [5.158, 8.145, 8.354], [4.908, 9.793, 10.579], [6.849, 2.171, 12.39], [3.204, 1.082, 9.004], [2.855, 2.332, 9.938], [5.305, 6.587, 7.972], [1.963, 8.243, 16.218], [7.894, 6.068, 7.491], [5.238, 4.928, 11.285], [7.062, 10.428, 5.544], [6.062, 2.578, 9.948], [6.581, 5.103, 5.432], [7.075, 1.338, 7.742], [5.059, 8.904, 5.306], [7.426, 7.683, 5.471], [5.082, 8.292, 9.965], [0.233, 7.14, 12.741], [6.197, 0.044, 9.923], [7.266, 2.926, 10.968], [0.003, 4.905, 6.019], [1.467, 10.311, 6.769], [2.9, 5.617, 5.813], [6.392, 8.9, 7.612], [5.436, 4.038, 5.897], [4.488, 3.906, 12.338], [1.104, 3.77, 11.183], [9.453, 10.238, 9.08], [0.161, 3.307, 5.866], [8.515, 2.015, 5.693], [6.856, 4.499, 11.176], [0.514, 1.323, 10.443], [1.97, 7.152, 14.99], [8.555, 2.163, 10.311], [7.907, 2.562, 13.679], [6.067, 1.326, 8.955], [7.073, 1.446, 6.123], [10.377, 5.223, 7.618], [4.625, 1.343, 8.321], [3.629, 8.592, 5.977], [9.097, 5.209, 9.903], [6.535, 8.962, 5.973], [9.963, 1.967, 6.396], [4.356, 5.309, 8.237], [1.44, 9.61, 15.602], [9.2, 5.596, 5.298], [1.677, 2.315, 11.073], [3.474, 10.342, 10.047], [0.798, 6.394, 14.123], [10.425, 9.732, 13.252], [1.372, 5.433, 5.345], [4.016, 4.548, 5.226], [2.956, 5.472, 7.438], [5.168, 4.098, 7.512], [2.117, 0.875, 7.842], [8.244, 1.076, 14.2], [3.246, 7.139, 5.405], [9.157, 5.873, 8.471], [7.251, 1.142, 19.473], [4.261, 7.435, 23.774], [9.761, 2.427, 18.623], [0.763, 10.249, 23.729], [2.586, 0.987, 19.947], [4.281, 8.834, 20.124], [0.763, 3.629, 22.239], [4.263, 8.881, 22.252], [3.425, 8.208, 16.948], [6.015, 5.044, 21.758], [2.338, 4.483, 19.298], [8.476, 4.329, 17.33], [0.863, 8.615, 20.03], [4.262, 3.628, 22.241], [2.415, 2.542, 18.67], [2.365, 1.676, 12.448], [6.015, 10.294, 21.768], [0.762, 4.995, 23.714], [7.76, 10.249, 23.729], [7.765, 4.996, 23.714], [2.513, 5.043, 21.758], [5.944, 4.746, 18.404], [8.801, 8.204, 16.948], [5.916, 2.752, 19.346], [7.76, 2.191, 23.77], [7.262, 9.046, 14.841], [7.76, 7.436, 23.773], [6.977, 6.176, 16.091], [6.012, 6.291, 23.344], [8.863, 6.18, 16.645], [4.26, 2.189, 23.772], [0.763, 8.883, 22.254], [0.766, 2.527, 17.221], [6.234, 4.256, 16.351], [2.513, 2.514, 21.957], [9.513, 7.768, 21.963], [7.762, 8.882, 22.253], [9.511, 10.295, 21.773], [9.345, 4.35, 19.214], [6.012, 7.768, 21.961], [2.512, 10.295, 21.77], [9.512, 6.29, 23.344], [9.511, 1.048, 23.353], [2.512, 6.291, 23.344], [6.147, 7.799, 18.618], [4.112, 1.028, 16.839], [0.762, 2.191, 23.769], [6.041, 9.906, 19.415], [6.012, 1.044, 23.351], [1.031, 7.858, 17.541], [9.67, 8.373, 18.796], [4.698, 1.123, 19.724], [4.248, 3.833, 20.136], [0.666, 4.099, 20.214], [0.709, 1.11, 20.355], [2.715, 10.336, 18.348], [9.511, 2.516, 21.959], [4.266, 10.247, 23.726], [8.031, 9.146, 20.001], [4.263, 4.995, 23.715], [9.784, 10.287, 18.206], [2.387, 1.916, 16.207], [0.986, 4.462, 17.679], [2.587, 8.321, 18.939], [9.513, 5.043, 21.757], [6.01, 2.516, 21.958], [7.761, 3.63, 22.24], [2.513, 7.769, 21.962], [7.684, 3.692, 20.132], [9.317, 0.809, 19.779], [2.512, 1.046, 23.352], [3.18, 6.349, 19.15], [0.762, 7.435, 23.773], [6.358, 8.172, 12.926], [8.451, 8.286, 12.133], [9.33, 6.342, 18.75], [1.547, 0.861, 14.412], [4.256, 0.852, 14.87], [5.788, 8.141, 16.304], [5.236, 6.333, 12.099], [4.941, 7.539, 14.449], [3.838, 5.718, 13.874], [5.414, 6.265, 19.73], [8.991, 3.47, 12.935], [10.07, 4.953, 11.794], [10.385, 1.535, 15.691], [5.435, 2.47, 17.363], [4.556, 4.674, 15.554], [4.623, 1.712, 12.918], [1.584, 5.147, 13.534], [5.535, 10.133, 17.48], [10.009, 6.115, 15.045], [9.069, 10.016, 15.269], [7.017, 3.299, 14.795]]}, "structure_after_r2SCAN": {"cell_angstrom": [10.5, 10.5, 29.0], "elements": "O Si Si O Si Si O O O O O O O O Si Si O Si O O Si O Si O O O O O O O O O Si Si Si Si O Si O O O O O O O O O Si Si Si O O Si O Si Si Si O O Si O Si O O O O O O O O Si O O O O Hf O Hf Hf O O Hf O O Hf O O O O O O O O O Hf O O O O Hf Hf O Hf Hf Hf O O Hf O Hf O O Hf Hf Hf O Hf O Hf Hf O Hf O O O O O O O O O O O O Hf O O Hf O O Hf Hf O O Dy O O Dy O Dy O O Dy Ce O Dy O O O Dy O O O Ce O", "tags": "001111010100100111101010100001111000001110011111100001000101111000001001212112212111211222221112121212211222212222211212111111122121111222211212111111111111111111111", "positions_angstrom": [[3.792, 8.636, 7.613], [7.759, 6.128, 5.88], [9.683, 1.269, 9.44], [4.99, 9.971, 12.13], [10.311, 8.854, 8.897], [9.937, 8.667, 11.942], [2.529, 9.743, 5.684], [4.405, 5.034, 9.837], [0.84, 8.974, 7.487], [9.559, 7.476, 8.663], [9.82, 1.981, 8.015], [0.315, 0.647, 5.996], [0.271, 8.789, 10.508], [5.934, 2.507, 5.59], [5.158, 8.145, 8.354], [4.862, 9.857, 10.543], [6.784, 2.073, 12.267], [3.193, 1.132, 8.975], [2.811, 2.426, 9.836], [5.305, 6.587, 7.972], [1.756, 8.301, 15.98], [7.894, 6.068, 7.491], [5.241, 4.884, 11.248], [7.062, 10.428, 5.544], [6.093, 2.666, 9.843], [6.581, 5.103, 5.432], [7.075, 1.338, 7.742], [5.059, 8.904, 5.306], [7.426, 7.683, 5.471], [5.072, 8.346, 9.966], [0.162, 7.273, 12.568], [6.169, 0.114, 9.946], [7.269, 2.902, 10.914], [0.003, 4.905, 6.019], [1.467, 10.311, 6.769], [2.9, 5.617, 5.813], [6.392, 8.9, 7.612], [5.436, 4.038, 5.897], [4.424, 3.906, 12.281], [0.939, 3.744, 11.085], [9.386, 10.22, 9.0], [0.161, 3.307, 5.866], [8.515, 2.015, 5.693], [6.861, 4.461, 11.221], [0.516, 1.263, 10.37], [1.807, 7.166, 14.812], [8.563, 2.128, 10.302], [7.666, 2.598, 13.616], [6.064, 1.36, 8.935], [7.073, 1.446, 6.123], [10.377, 5.223, 7.618], [4.625, 1.343, 8.321], [3.629, 8.592, 5.977], [9.018, 5.186, 9.885], [6.535, 8.962, 5.973], [9.963, 1.967, 6.396], [4.356, 5.309, 8.237], [1.138, 9.618, 15.355], [9.2, 5.596, 5.298], [1.62, 2.342, 10.946], [3.43, 10.412, 10.044], [0.648, 6.466, 13.91], [10.223, 9.876, 13.041], [1.372, 5.433, 5.345], [4.016, 4.548, 5.226], [2.956, 5.472, 7.438], [5.168, 4.098, 7.512], [2.117, 0.875, 7.842], [7.803, 1.221, 14.437], [3.246, 7.139, 5.405], [9.157, 5.873, 8.471], [7.097, 1.252, 19.093], [4.099, 7.566, 23.379], [9.643, 2.522, 18.177], [0.601, 10.38, 23.334], [2.393, 1.193, 19.601], [4.147, 8.916, 19.751], [0.601, 3.76, 21.844], [4.101, 9.012, 21.857], [3.226, 8.364, 16.681], [5.853, 5.175, 21.362], [2.161, 4.616, 18.84], [8.296, 4.414, 16.945], [0.668, 8.756, 19.707], [4.1, 3.759, 21.846], [2.26, 2.665, 18.229], [2.342, 1.717, 12.298], [5.853, 10.425, 21.372], [0.6, 5.126, 23.319], [7.598, 10.379, 23.333], [7.603, 5.126, 23.319], [2.351, 5.174, 21.363], [5.846, 4.884, 18.132], [8.684, 8.29, 16.622], [5.769, 2.866, 19.01], [7.598, 2.322, 23.375], [7.129, 9.028, 14.559], [7.598, 7.566, 23.378], [6.741, 6.314, 15.771], [5.85, 6.422, 22.949], [8.623, 6.279, 16.297], [4.098, 2.32, 23.377], [0.601, 9.013, 21.859], [0.611, 2.677, 16.742], [5.961, 4.414, 16.066], [2.351, 2.645, 21.562], [9.351, 7.899, 21.567], [7.6, 9.013, 21.858], [9.349, 10.426, 21.377], [9.197, 4.435, 18.808], [5.85, 7.899, 21.566], [2.35, 10.426, 21.375], [9.35, 6.42, 22.949], [9.349, 1.178, 22.958], [2.35, 6.421, 22.949], [5.996, 7.895, 18.253], [3.916, 1.14, 16.632], [0.6, 2.322, 23.374], [5.89, 10.018, 19.057], [5.85, 1.174, 22.956], [0.853, 7.903, 17.307], [9.488, 8.439, 18.487], [4.522, 1.242, 19.332], [4.062, 3.945, 19.742], [0.525, 4.223, 19.806], [0.526, 1.306, 20.012], [2.512, 10.462, 18.066], [9.349, 2.647, 21.564], [4.104, 10.378, 23.331], [7.84, 9.223, 19.646], [4.101, 5.125, 23.319], [9.601, 10.354, 17.849], [2.222, 1.978, 15.814], [0.821, 4.616, 17.258], [2.407, 8.458, 18.659], [9.351, 5.174, 21.362], [5.848, 2.646, 21.563], [7.599, 3.761, 21.845], [2.351, 7.9, 21.567], [7.567, 3.771, 19.753], [9.167, 0.947, 19.37], [2.35, 1.176, 22.957], [3.024, 6.477, 18.788], [0.6, 7.566, 23.378], [6.266, 8.166, 12.668], [8.364, 8.34, 11.903], [9.095, 6.426, 18.397], [1.374, 0.818, 14.086], [4.147, 0.807, 14.721], [5.532, 8.285, 15.946], [5.224, 6.305, 12.012], [4.669, 7.665, 14.146], [3.656, 5.797, 13.635], [5.212, 6.414, 19.375], [8.877, 3.385, 12.935], [9.93, 4.911, 11.782], [10.237, 1.615, 15.277], [5.259, 2.615, 17.053], [4.236, 4.916, 15.468], [4.559, 1.709, 12.828], [1.4, 5.202, 13.315], [5.376, 10.248, 17.161], [9.79, 6.166, 14.718], [8.895, 10.069, 15.057], [6.613, 3.498, 14.444]]}, "notes_on_the_results": {"known_limit": "Where our DFT code holds a lanthanide's 4f shell in the core, it uses pslibrary's PAW files with an added f projector. That projector was set by agreement with VASP, so a repeat in VASP isn't wholly independent. "}, "run_times": ["melt and quench of 2 cells with the learned potential PET-MAD, 64 runs (165 atoms): 2,135 to 6,013 s each on 4 vCPUs (AMD EPYC, Intel Xeon).", "r²SCAN relaxation in our DFT code, 128 runs (165 atoms): 300 to 4,334 s each on 16 vCPUs (AMD EPYC, Intel Xeon).", "HSE06 single point in our DFT code, 4 runs (165 atoms): 596 to 1,143 s each on 16 vCPUs (AMD EPYC, Intel Xeon)."]}